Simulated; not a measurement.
{"formula": "Sr5(BO3)3Br", "space_group": "C222_1", "property": "relaxed structure and formation energy", "method": {"name": "r²SCAN", "program": "dft", "known_error": "On oxides and halides in our tests, it missed measured formation enthalpies by 0.07 eV per atom and volumes by 1% on average. Its competing phases and elements may have used any of our builds. Put on one zero, their energies agreed within 0.13 meV per atom in nine of ten, but about one magnetic run in fifty ended in another state."}, "notes": ["A learned potential took the relaxation's first steps, and DFT finished it. No distortion of lower symmetry was looked for, except any that an order of spins or orbitals brings, so the crystal may be unstable against one.", "The hull is built from a list of measured and predicted phases of these elements, in the same method. Most of those were relaxed by a learned potential and then loosely by DFT, which in a few left the potential's cell as it was.", "A label such as Sr1 counts that element's sites, in the structure's order.", "Our list of phases has no other structure of this formula, so none was compared.", "The gap in r²SCAN is typically 20 to 30% too narrow, by our tests."], "structure": {"cell": {"a": 10.052, "b": 14.142, "c": 7.584}, "sites": [["Sr", "4a", 0.2423, 0, 0], ["Sr", "4b", 0, 0.3631, 0.25], ["Sr", "4b", 0, 0.6355, 0.25], ["Sr", "8c", 0.1375, 0.1305, 0.4282], ["B", "4a", 0.627, 0, 0], ["B", "8c", 0.1947, 0.2113, 0.0278], ["O", "4a", 0.4887, 0, 0], ["O", "8c", 0.1174, 0.1469, 0.1166], ["O", "8c", 0.1429, 0.2988, 0.986], ["O", "8c", 0.1738, 0.3112, 0.4856], ["O", "8c", 0.1918, 0.498, 0.8399], ["Br", "4b", 0, 0.9378, 0.25]], "relaxed_in": "r²SCAN", "before_relaxation": {"source": "a calculated one from the Materials Project", "space_group": "C222_1", "cell": {"a": 10.135, "b": 14.418, "c": 7.614}, "sites": [["Sr", "4a", 0.2429, 0, 0], ["Sr", "4b", 0, 0.3638, 0.25], ["Sr", "4b", 0, 0.6366, 0.25], ["Sr", "8c", 0.1361, 0.1303, 0.4273], ["B", "4a", 0.6275, 0, 0], ["B", "8c", 0.1981, 0.212, 0.0275], ["O", "4a", 0.4889, 0, 0], ["O", "8c", 0.121, 0.1468, 0.1134], ["O", "8c", 0.1456, 0.2985, 0.9868], ["O", "8c", 0.1696, 0.3088, 0.4868], ["O", "8c", 0.1922, 0.4973, 0.8395], ["Br", "4b", 0, 0.9413, 0.25]]}}, "values": {"formation_energy_eV_per_atom": -3.037, "energy_above_hull_meV_per_atom": 10, "cohesive_energy_eV_per_atom": 6.06, "band_gap_eV": 4.62, "gap_is_direct": false, "least_direct_gap_eV": 4.71, "density_g_per_cm3": 4.28, "volume_Å3_per_atom": 14.97, "magnetic_order": "none", "dimensions_of_bonding": 3, "is_polar": false, "nearest_neighbours_Å": {"B–O": 1.37, "Sr–O": 2.38, "Sr–Br": 2.97}, "neighbours": {"Sr1": "7 O at 2.48 to 2.80 Å and 2 Br at 3.21 Å", "Sr2 and Sr3": "8 O at 2.48 to 2.84 Å [more O from 3.43 Å]", "Sr4": "6 O (5 at 2.38 to 2.62 and 1 at 3.09 Å) and 2 Br at 2.97 and 3.34 Å", "B1 and B2": "3 O at 1.37 to 1.40 Å", "O1": "1 B at 1.39 Å and 5 Sr (1 at 2.48, 2 at 2.70 and 2 at 2.71 Å)", "O2 and O3": "1 B at 1.37 to 1.38 Å and 3 Sr at 2.38 to 2.63 Å", "O4": "1 B at 1.40 Å and 4 Sr at 2.60 to 2.80 Å", "O5": "1 B at 1.38 Å and 5 Sr at 2.59 to 3.09 Å", "Br": "6 Sr (2 at 2.97, 2 at 3.21 and 2 at 3.34 Å)"}, "shortest_distances_of_other_pairs_Å": {"Sr–B": 2.9, "Sr–Sr": 3.74}, "lowest_mixture_of_other_formulas": [{"formula": "Sr3(BO3)2", "space_group": "R-3c", "share_of_atoms": 0.611, "formation_energy_eV_per_atom": -3.097, "structure_is_from": "the Materials Project"}, {"formula": "Sr2(BO3)Br", "space_group": "P-3m1", "share_of_atoms": 0.389, "formation_energy_eV_per_atom": -2.971, "structure_is_by_analogy": true}], "energy_above_that_mixture_meV_per_atom": 10}, "measured": ["Measured: volume 14.71 Å³/atom (diffraction)."], "notes_on_the_results": {"notes": ["Through its 7 O and 2 Br, Sr1 shares faces with 8 Sr, edges with 2 Sr and 2 B, and corners with 4 Sr and 3 B. Through their 8 O, Sr2 and Sr3 each share faces with 5 Sr, edges with 2 Sr and 2 B, and corners with 6 Sr and 4 B. Through its 6 O and 2 Br, Sr4 shares faces with 4 Sr, edges with 3 Sr and 2 B, and corners with 8 Sr and 2 B. Through its 3 O, B1 shares edges with 6 Sr, and corners with 3 Sr. Through its 3 O, B2 shares edges with 2 Sr, and corners with 6 Sr.", "The formation energy is relative to fcc Sr (ferromagnetic in r²SCAN, unlike the real metal; the moments lower that metal by about 8 meV per Sr atom), α-rhombohedral B, O₂ molecules and solid Br₂.", "The relaxed crystal is itself among the listed phases, one from the Materials Project, and the Materials Project or the COD lists a sample in its space group.", "No moments survive from a start with parallel spins.", "The band gap is indirect, from the zone-boundary point k = (0.5, 0.5, 0) to Γ. The least direct gap lies at Γ. Here k is in the reciprocal axes of the conventional cell."]}, "run_times": {"relaxation_and_ground_state": ["The learned potential PET-MAD, first guess at the structure, which DFT may not use (36 atoms): 13 s on 4 vCPUs (AMD EPYC).", "r²SCAN single point, 2 runs (36 atoms): 21 s (3×3×3 k-mesh, spin-polarised) and 22 s (72 k-points) on 16 vCPUs (AMD EPYC).", "r²SCAN relaxation (36 atoms, 3×3×3 k-mesh, 5 steps): 22 s on 16 vCPUs (AMD EPYC).", "r²SCAN single point with band energies, 3 runs (36 atoms, 3×3×3 k-mesh): from 17 s (bands at 7 k-points) to 26 s (bands at 36 k-points) on 16 vCPUs (AMD EPYC), summing to 62 s.", "Together these used 35 vCPU-minutes."]}}